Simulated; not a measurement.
{"formula": "NiGa2GeO6", "space_group": "C2/c", "property": "magnetic ordering temperature, exchange couplings and magnons", "method": {"name": "r²SCAN+U (U = 2.4 eV on Ni) fit to collinear orders' energies, with a classical Monte Carlo", "program": "The DFT code and UppASD 6.0.2", "known_error": "On oxides and fluorides with a U it was mostly too low, and came within a quarter of the measured ordering temperature for 7 of 9 in our first test but only 1 of 11 in a second, where it gave 0.1 to 2 times the measured one, and it was far too high for a ferromagnetic iodide."}, "notes": ["The couplings are from the energies of collinear orders, with the relaxed crystal held. 14 runs were made, in cells of up to 40 atoms. The k-meshes have 24 to 48 points.", "The magnons are from linear spin-wave theory without anisotropy.", "The Curie–Weiss temperature is much rougher than an ordering temperature, and can have the wrong sign where couplings compete.", "A coupling's neighbours are the number of such pairs that an atom of its first site has, on average.", "With the same couplings, quantum spins S would have mean-field and Curie–Weiss temperatures (S + 1)/S times as large as these classical ones.", "With a U the couplings and magnons may still be too strong. Classical spins order too low, which can hide that in the temperature.", "The remaining notes are on the crystal's structure and ground state.", "In our tests on oxides of divalent Mn or Ni, the gap in r²SCAN with a U was mostly too narrow, by up to 1.8 eV.", "r²SCAN+U can choose the wrong magnetic order, or give one to a crystal that really has none."], "caution": "Some of these results are doubtful; see the notes after them.", "values": {"neel_temperature_K": 7.9, "mean_field_temperature_K": 17, "curie_weiss_temperature_K": 12, "model_keeps_the_order": true, "magnon_bandwidth_meV": 8.0, "fastest_magnon_speed_km_per_s": 0.69, "slowest_magnon_speed_km_per_s": 0.37, "mean_spins_with_what_they_induce_μB": {"Ni": 2.0}, "chief_couplings": [{"pair": "Ni–Ni", "distance_Å": 2.97, "neighbours": 2, "spins": "parallel", "J_meV": 1.85}, {"pair": "Ni–Ni", "distance_Å": 5.12, "neighbours": 2, "spins": "parallel", "J_meV": 0.05}, {"pair": "Ni–Ni", "distance_Å": 5.78, "neighbours": 2, "spins": "opposed", "J_meV": -0.38}, {"pair": "Ni–Ni", "distance_Å": 6.41, "neighbours": 4, "spins": "opposed", "J_meV": 0.03}]}, "structure": {"cell": {"a": 9.361, "b": 8.756, "c": 5.116, "beta": 98.01}, "sites": [["Ni", "4e", 0, 0.0858, 0.25], ["Ga", "8f", 0.1879, 0.4022, 0.2951], ["Ge", "4e", 0, 0.7361, 0.25], ["O", "8f", 0.106, 0.252, 0.082], ["O", "8f", 0.1136, 0.1006, 0.6285], ["O", "8f", 0.1284, 0.4129, 0.6298]], "relaxed_in": "r²SCAN+U (U = 2.4 eV on Ni)", "starting_structure": "a calculated one from the Alexandria database"}, "ground_state": {"method": "r²SCAN+U", "program": "dft", "energy_above_hull_meV_per_atom": 30, "magnetic_order": "antiferromagnetic"}, "notes_on_the_results": {"notes": ["They are fitted to E = −Σ J e·e over pairs of unit vectors, so a positive J favours parallel spins. There are 5 couplings, out to 6.4 Å, which take in those of longer bonds. Of the couplings, 1 is too small to tell from none, and taken as none. The fit misses the energies by 0.04 meV per spin, where those energies span 4.5 meV per spin. So large a misfit could hide weak couplings that matter, so the results are rough.", "All of one atom's couplings add up to: Ni +4.44 meV. In such a sum each counts as positive where it favours this order. In the model, parallel spins lie 0.63 meV per spin above this order, with the structure held.", "In the model this order is stable against every small turn, so no spiral, canting or other order lies lower."]}, "run_times": {"this_property": ["r²SCAN+U single point, 12 runs (40 atoms, spin-polarised): from 15 s (24 k-points) to 22 s (30 k-points) on 16 vCPUs (AMD EPYC), summing to 3.6 min.", "r²SCAN+U single point, 2 runs (20 atoms, 48 k-points, spin-polarised): 23 to 34 s each on 4 vCPUs (AMD EPYC).", "UppASD, classical Heisenberg Monte Carlo temperature scan with the model's ground state and spin waves (4 spins and 20 couplings per cell, supercells of some thousands of spins): 23 s on 16 vCPUs (AMD EPYC).", "Together these used 68 vCPU-minutes."]}}